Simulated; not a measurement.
{"formula": "ErCl3", "space_group": "C2/m", "property": "Seebeck coefficient against doping and temperature", "of": {"carriers": "electrons"}, "method": {"name": "Boltzmann equation at a constant relaxation time, on r²SCAN's bands with spin–orbit coupling and without rVV10", "program": "VASP 6.6.1 and BoltzTraP2 26.3.1", "known_error": "In our only tests with gaps over 1 eV in r²SCAN, on three oxides and TiCoSb, whose gaps reach 2.2 eV, it fell short of all 14 measured coefficients, typically by a third."}, "notes": ["The bands are VASP's, with its own PAW files, since our DFT code can't give spin–orbit coupling with the PAW files that we made to hold 4f in the core. So their gap without the coupling can differ from the ground state's.", "BoltzTraP2 interpolated the bands from 189 k-points that symmetry leaves distinct, and misses further points near the edges by about 1 meV.", "Each mass is that of one parabolic band with as many electrons and the same conductivity or Seebeck coefficient.", "The values without an axis are for grains of all orientations side by side. In so low a symmetry the axes are the conductivity's principal ones, which are found anew at each doping and temperature.", "While one sign of carrier conducts, the coefficient depends on how the relaxation time changes with energy, and not on its length. The second set of values has scattering in proportion to the density of states, which in doped crystals missed measurements by more, nearly always falling short, and sometimes had the wrong sign.", "Doping only moves the Fermi level in the static crystal's bands, which is crude at 10²¹ per cm³. Phonon drag and polarons are left out, and whether the crystal can be so doped or so heated isn't calculated.", "The remaining notes are on the crystal's structure and ground state.", "A real form can lie above another if it is made at high pressure or temperature. DFT can also misrank two forms, as r²SCAN puts rutile above anatase, and hcp Co above bcc.", "Er is calculated as trivalent, with its 4f electrons held in the core, so their moment and levels are left out. Its PAW file is pslibrary's, regenerated with an added f projector that was set by agreement with VASP.", "The gap in r²SCAN+rVV10 is usually too narrow, but the 4f levels that are left out, above all Pr's and Tb's, can really lie inside a wide gap, and make the real one narrower still."], "caution": "Some of these results are doubtful; see the notes after them.", "values": {"net_doping_per_cm3": [1e+18, 1e+19, 1e+20, 1e+21], "seebeck_coefficient_microvolt_per_K": {"300 K": [-611, -415, -235, -88], "600 K": [-720, -522, -327, -145], "900 K": [-768, -569, -372, -180]}, "seebeck_coefficient_with_scattering_by_density_of_states_microvolt_per_K": {"300 K": [-490, -295, -126, -52], "600 K": [-627, -430, -240, -92], "900 K": [-697, -499, -304, -128]}, "seebeck_coefficient_by_axis_microvolt_per_K": {"best conducting": {"300 K": [-593, -397, -218, -94], "600 K": [-713, -516, -321, -148], "900 K": [-773, -574, -377, -184]}, "second": {"300 K": [-610, -414, -238, -85], "600 K": [-727, -528, -333, -148], "900 K": [-768, -570, -373, -185]}, "third": {"300 K": [-649, -452, -259, -81], "600 K": [-721, -523, -325, -136], "900 K": [-759, -560, -362, -167]}}, "conductivity_over_relaxation_time_1e18_per_ohm_m_s": {"300 K": [0.021, 0.21, 2.0, 17], "600 K": [0.017, 0.17, 1.7, 15], "900 K": [0.014, 0.14, 1.4, 13]}, "conductivity_over_relaxation_time_by_axis_1e18_per_ohm_m_s": {"best conducting": {"300 K": [0.027, 0.27, 2.5, 19], "600 K": [0.019, 0.19, 1.9, 17], "900 K": [0.016, 0.16, 1.6, 15]}, "second": {"300 K": [0.023, 0.23, 2.2, 18], "600 K": [0.019, 0.19, 1.9, 16], "900 K": [0.016, 0.16, 1.6, 14]}, "third": {"300 K": [0.014, 0.14, 1.5, 13], "600 K": [0.013, 0.13, 1.3, 11], "900 K": [0.011, 0.11, 1.0, 9.2]}}, "fermi_level_above_the_conduction_band_bottom_eV": {"300 K": [-0.11, -0.04, 0.02, 0.12], "600 K": [-0.29, -0.17, -0.05, 0.1], "900 K": [-0.5, -0.32, -0.14, 0.06]}, "conductivity_mass_in_electron_masses": {"300 K": [1.3, 1.3, 1.4, 1.7], "600 K": [1.6, 1.7, 1.7, 1.9], "900 K": [2.0, 2.0, 2.0, 2.2]}, "seebeck_mass_in_electron_masses": {"300 K": [2.5, 2.5, 2.8, 3.1], "600 K": [2.9, 2.9, 2.9, 2.9], "900 K": [2.8, 2.8, 2.8, 2.7]}, "highest_power_factor_over_relaxation_time_1e10_W_per_m_K2_s": {"300 K": 15, "600 K": 32, "900 K": 41}, "doping_at_that_power_factor_per_cm3": {"300 K": 4e+20, "600 K": 8e+20, "900 K": 1e+21}, "seebeck_coefficient_at_that_power_factor_microvolt_per_K": {"300 K": -138, "600 K": -165, "900 K": -180}, "gap_of_these_bands_eV": 5.2}, "structure": {"cell": {"a": 6.743, "b": 11.64, "c": 6.32, "beta": 110.66}, "sites": [["Er", "4g", 0, 0.1663, 0], ["Cl", "4i", 0.2205, 0, 0.2508], ["Cl", "8j", 0.2414, 0.1779, 0.7561]], "relaxed_in": "r²SCAN+rVV10", "starting_structure": "a measured one from the Crystallography Open Database"}, "ground_state": {"method": "r²SCAN+rVV10", "program": "our DFT code", "energy_above_hull_meV_per_atom": 12, "magnetic_order_without_4f_moments": "none"}, "notes_on_the_results": {"notes": ["The bands have a gap of 5.20 eV, against a gap of 5.23 eV without spin–orbit coupling. The 4f electrons of Er are held in the core. That leaves out their moments, which would scatter the carriers, and their levels, which may lie in the gap and trap them.", "Within 0.3 eV of their bottom, the conduction bands have minima at the zone-boundary point k = (0, 1, 0) (one valley), at the zone-boundary point k = (0.5, 0.5, −0.5) (2 valleys, 0.05 eV higher) and at a point near k = (0.61, 0, −0.5) (2 valleys, 0.16 eV higher). Here k is in the reciprocal axes of the conventional cell. Valleys with a barrier of under 15 meV between them count as one.", "The highest power factor is sought among the dopings of 10¹⁷ to 10²¹ per cm³ that give the coefficient the carriers' own sign, and leave the Fermi level within 0.5 eV of the gap. At 900 K it is still rising at one of those limits.", "The remaining notes are on the crystal's structure and ground state.", "The crystal lies 12 meV per atom above another structure of this formula, one built by analogy with a form of DyCl₃, in space group Cmcm."]}, "run_times": {"this_property": ["VASP, r²SCAN single point, 2 runs (8 atoms): 43 s (3×3×3 k-mesh, light settings) and 2.7 min (96 k-points) on 4 vCPUs (AMD EPYC).", "VASP, r²SCAN single point with band energies (8 atoms, 36 k-points, bands at 108 k-points): 6.2 min on 4 vCPUs (AMD EPYC).", "VASP, r²SCAN+SOC single point with band energies, 2 runs (8 atoms, 36 k-points): 12 min (bands at 55 k-points) and 29 min (bands at 174 k-points) on 16 vCPUs (AMD EPYC).", "BoltzTraP2, band interpolation and Boltzmann transport (8 atoms, 14 bands, 189 irreducible k-points): 7 s on 4 vCPUs (AMD EPYC).", "BoltzTraP2, band interpolation and search for valleys (8 atoms, 14 bands, 189 irreducible k-points): 3 s on 4 vCPUs (AMD EPYC).", "Together these used 12 vCPU-hours."]}}